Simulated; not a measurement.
{"formula": "Cs2NpBr6", "space_group": "Fm-3m", "property": "band gap", "method": {"name": "HSE06, without phonons or spin–orbit coupling", "program": "dft", "known_error": "We have no test on such magnets, and in our tests on four magnetic dioxides of actinides HSE06 missed the measured gap by 0.3 eV on average."}, "notes": ["Whether the gap is direct is judged in the zone of the magnetic cell, which is twice as large as the crystal's primitive cell and folds its bands.", "HSE06 with spin–orbit coupling isn't set up here for magnets.", "Spin–orbit coupling, which is left out, splits a partly filled f shell, and may change this gap markedly.", "The remaining notes are on the crystal's structure and ground state.", "A partly filled 5f shell has several states in r²SCAN, and a calculation can end in one that is up to 0.1 eV per atom above the lowest, with another gap and another ranking of the magnetic orders.", "The ground state's moments on neptunium are the spins alone, without the orbital moments that spin–orbit coupling brings. The real moments on neptunium, and their order, may be quite different, or they may vanish.", "r²SCAN puts the filled 5f levels of neptunium too high and the empty ones too low, so the real gap may be much wider than r²SCAN's, as it was by 1.5 to 2 eV in our tests of three dioxides.", "r²SCAN+rVV10 can choose the wrong magnetic order, or give one to a crystal that really has none."], "structure": {"cell": {"a": 10.974}, "sites": [["Cs", "8c", 0.25, 0.25, 0.25], ["Np", "4a", 0, 0, 0], ["Br", "24e", 0.2512, 0, 0]], "relaxed_in": "r²SCAN+rVV10", "starting_structure": "a calculated one from the Open Quantum Materials Database"}, "values": {"band_gap_eV": 3.24, "gap_type": "indirect", "least_direct_gap_eV": 3.29, "band_gap_with_spin_orbit_eV": null}, "ground_state": {"method": "r²SCAN+rVV10", "program": "dft", "energy_above_hull_meV_per_atom": 0, "band_gap_eV": 1.73, "magnetic_order": "antiferromagnetic"}, "notes_on_the_results": {"notes": ["The remaining notes are on the crystal's structure and ground state.", "The spins lie 7.8 Å or more apart and hardly couple, so they would be paramagnetic at all but the lowest temperatures."]}, "run_times": {"this_property": ["HSE06 single point with band energies, 2 runs (18 atoms, 18 k-points, bands at 5 k-points, spin-polarised): 5.1 to 6.5 min each on 32 vCPUs (Intel Xeon).", "PBEsol+U single point, 2 runs (18 atoms, 4 k-points, spin-polarised): 32 to 47 s each on 4 vCPUs (Intel Xeon).", "PBEsol+U search for the lowest filling of the orbitals (18 atoms, 4 k-points, spin-polarised, light settings): 3.9 min on 4 vCPUs (Intel Xeon).", "Together these used 6.5 vCPU-hours."]}}